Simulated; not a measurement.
{"formula": "V2Cu", "space_group": "P2_1/m", "property": "relaxed structure and formation energy", "method": {"name": "r²SCAN", "program": "dft", "known_error": "On magnetic metals in our tests, it missed measured formation enthalpies by 0.08 eV per atom and volumes by 2% on average. Its competing phases and elements may have used any of our builds. Put on one zero, their energies agreed within 0.13 meV per atom in nine of ten, but about one magnetic run in fifty ended in another state."}, "notes": ["A learned potential took the relaxation's first steps, and DFT finished it. No distortion of lower symmetry was looked for, except any that an order of spins or orbitals brings, so the crystal may be unstable against one.", "The hull is built from a list of measured and predicted phases of these elements, in the same method. Most of those were relaxed by a learned potential and then loosely by DFT, which in a few left the potential's cell as it was.", "In our tests the cohesive energies of 22 transition metals missed by 0.4 eV per atom on average, and a compound carries its elements' errors in proportion.", "The states at the Fermi level are averaged over about 0.1 eV.", "A label such as V1 counts that element's sites, in the structure's order.", "The formation energy is relative to bcc V and fcc Cu.", "Our list of phases has no other structure of this formula, so none was compared.", "r²SCAN can give a metal moments that are too large, or that the real one lacks, and can choose the wrong order."], "structure": {"cell": {"a": 2.458, "b": 4.306, "c": 7.267, "beta": 94.04}, "sites": [["V", "2e", 0.0149, 0.25, 0.2378], ["V", "2e", 0.6835, 0.25, 0.5744], ["Cu", "2e", 0.423, 0.25, 0.9104]], "relaxed_in": "r²SCAN", "before_relaxation": {"source": "a calculated one from the Alexandria database", "space_group": "P2_1/m", "cell": {"a": 2.475, "b": 4.308, "c": 7.289, "beta": 93.5}, "sites": [["V", "2e", 0.0077, 0.25, 0.2395], ["V", "2e", 0.676, 0.25, 0.5731], ["Cu", "2e", 0.4176, 0.25, 0.9101]]}}, "values": {"formation_energy_eV_per_atom": 0.017, "energy_above_hull_meV_per_atom": 18, "cohesive_energy_eV_per_atom": 4.4, "band_gap_eV": 0.0, "states_at_fermi_level_per_eV_per_atom": 0.64, "unenhanced_sommerfeld_coefficient_mJ_per_K2_per_mol_of_atoms": 1.51, "density_g_per_cm3": 7.16, "volume_Å3_per_atom": 12.78, "magnetic_order": "antiferromagnetic", "kind_of_order_is_decided_in_this_method": true, "net_moment_μB_per_formula_unit": 0.0, "dimensions_of_bonding": 3, "is_polar": false, "nearest_neighbours_Å": {"Cu–Cu": 2.46, "V–V": 2.46}, "neighbours": {"V1": "8 V at 2.46 to 3.13 Å and 6 Cu at 2.61 to 2.81 Å", "V2": "12 V at 2.46 to 3.13 Å and 2 Cu at 2.57 and 2.94 Å", "Cu": "4 Cu (2 at 2.46 and 2 at 2.53 Å) and 8 V at 2.57 to 2.94 Å"}, "lowest_mixture_of_other_formulas": [{"formula": "V3Cu2", "space_group": "I4/mmm", "share_of_atoms": 0.833, "formation_energy_eV_per_atom": -0.001, "structure_is_from": "OQMD"}, {"formula": "V", "share_of_atoms": 0.167}], "energy_above_that_mixture_meV_per_atom": 18}, "notes_on_the_results": {"notes": ["The relaxed crystal is itself among the listed phases, one from Alexandria."]}, "run_times": {"relaxation_and_ground_state": ["The learned potential PET-OMat, first guess at the structure, which DFT may not use (6 atoms): 8 s on 4 vCPUs (AMD EPYC).", "r²SCAN single point, 14 runs (6 atoms): from 9 s (420 k-points, light settings) to 55 s (420 k-points, spin-polarised, light settings) on 4 vCPUs (AMD EPYC), summing to 4.9 min.", "r²SCAN single point, 23 runs (spin-polarised): from 8 s (12 atoms, 208 k-points, light settings) to 27 s (12 atoms, 210 k-points, light settings) on 16 vCPUs, summing to 6.5 min.", "r²SCAN relaxation, 9 runs (spin-polarised): from 14 s to 29 s (both of those: 12 atoms, 240 k-points, 7 steps) on 16 vCPUs, summing to 3.2 min.", "r²SCAN single point with band energies (12 atoms, 600 k-points, bands at 420 k-points, spin-polarised): 38 s on 16 vCPUs (AMD EPYC).", "Together these used 3.1 vCPU-hours."]}}